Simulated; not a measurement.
{"formula": "C28H12F4N4O2S2", "space_group": "P-1", "property": "band gap under pressure", "method": {"name": "r²SCAN+rVV10, from cells of slightly less and more volume with the shape and atoms relaxed, at 0 K", "program": "dft", "known_error": "In our tests of r²SCAN on nine mostly stiff crystals without moments, the gap's dE/d ln V was on average 1.0 eV from the measured one and its dE/dP 7 meV per GPa, though a soft crystal's error per GPa can be many times that."}, "notes": ["Its molecules, chains or layers are only weakly bound to one another, so the modulus, and any slope per GPa, is rough."], "caution": "Some of these results are doubtful; see the notes after them.", "structure": {"cell": {"a": 6.832, "b": 7.852, "c": 11.515, "alpha": 70.54, "beta": 84.83, "gamma": 74.28}, "sites": [["C", "2i", 0.0022, 0.2368, 0.2734], ["C", "2i", 0.0288, 0.5415, 0.6104], ["C", "2i", 0.0541, 0.5807, 0.7172], ["C", "2i", 0.0602, 0.3177, 0.4997], ["C", "2i", 0.0883, 0.3567, 0.6027], ["C", "2i", 0.1349, 0.441, 0.8281], ["C", "2i", 0.2565, 0.8968, 0.9849], ["C", "2i", 0.3349, 0.5978, 0.1358], ["C", "2i", 0.3522, 0.67, 0.2281], ["C", "2i", 0.3892, 0.4026, 0.1575], ["C", "2i", 0.4292, 0.5444, 0.3424], ["C", "2i", 0.4593, 0.5795, 0.4515], ["C", "2i", 0.4705, 0.2782, 0.2687], ["C", "2i", 0.4917, 0.3485, 0.3618], ["H", "2i", 0.1568, 0.9652, 0.0445], ["H", "2i", 0.1961, 0.9557, 0.8918], ["H", "2i", 0.307, 0.8185, 0.2145], ["H", "2i", 0.3663, 0.3541, 0.0834], ["H", "2i", 0.409, 0.9155, -0.0136], ["H", "2i", 0.485, 0.8708, 0.7166], ["O", "2i", 0.2667, 0.7021, 0.0215], ["N", "2i", 0.046, 0.0924, 0.2584], ["N", "2i", 0.1999, 0.3328, 0.9212], ["S", "2i", 0.4121, 0.7818, 0.4906], ["F", "2i", 0.1221, 0.1416, 0.5015], ["F", "2i", 0.177, 0.2163, 0.6994]], "relaxed_in": "r²SCAN+rVV10", "starting_structure": "a measured one from the Crystallography Open Database"}, "values": {"gap_slope_with_pressure_meV_per_GPa": 10.7, "gap_slope_with_log_volume_eV": -0.15, "least_direct_gap_slope_with_log_volume_eV": -0.24, "hydrostatic_bulk_modulus_GPa": 13.5}, "ground_state": {"method": "r²SCAN+rVV10", "program": "dft", "energy_above_hull_meV_per_atom": 408, "band_gap_eV": 0.38, "magnetic_order": "none"}, "notes_on_the_results": {"notes": ["With 1% less and more volume (steps of 0.01 in ln V), and the shape and atoms relaxed, the pressure changes by +0.14 and −0.13 GPa, which is a bulk modulus of 13.5 GPa. Each 1% of volume changes a by 0.43%, b by 0.30% and c by 0.23%, and the angles too.", "The r²SCAN+rVV10 gap changes by +2 meV when squeezed and by −1 meV when stretched, so dE/d ln V is −0.15 eV and dE/dP is 10.7 meV per GPa.", "The least direct gap changes by +2 meV when squeezed and by −2 meV when stretched, so its dE/d ln V is −0.24 eV and its dE/dP is 17.8 meV per GPa.", "A slope of under 1 eV in the volume is within the method's error, so even its sign is unsure.", "The remaining notes are on the crystal's structure and ground state.", "Its volume ends 7% smaller than in the measured structure from which it began. The calculation leaves out thermal and zero-point expansion.", "In r²SCAN+rVV10, a gap as narrow as this crystal's is often half the real one, or less."]}, "run_times": {"this_property": ["r²SCAN+rVV10 relaxation in a fixed cell, 11 runs (52 atoms, 90 k-points): from 45 s (1 step) to 2.7 min (8 steps) on 16 vCPUs (Intel Xeon), summing to 19 min.", "r²SCAN+rVV10 single point with band energies, 3 runs (52 atoms, 60 k-points, bands at 41 k-points): 15 to 48 s each on 16 vCPUs, summing to 1.7 min.", "Together these used 5.5 vCPU-hours."]}}